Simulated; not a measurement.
{"material": "A free film of β (C2/m) Ga2O3 with (001) faces, 6 layers of cations thick, in a 2×1 cell, at its crystal's own lattice, with 1 × (O added as a peroxide) on each face of the cell", "series": ["A free film of β (C2/m) Ga2O3 with (001) faces, 6 layers of cations thick, in a 2×1 cell, at its crystal's own lattice, with both faces ended alike. What changes is the ending."], "method": "Plane-wave PAW DFT in VASP 6.6.1, with static nuclei and a 600 eV cutoff, on a neutral periodic film of Ga24O38 with 14 Å of vacuum and a dipole correction. It was cut from the crystal's r²SCAN+rVV10 structure (indexed on a cell of 12.246, 3.042 and 5.813 Å at 90.0°, 103.8° and 90.0°), with a face of 6.084 × 6.309 Å at 76.0°. Energies are on a 3×3 k-mesh. Levels are on a 3×4 one with Γ, which can miss a band's edge, and so are HSE06's energies, as differences from r²SCAN+rVV10's. One-shot HSE06 is HSE06's energy and levels on r²SCAN+rVV10's orbitals, without self-consistency. There is no vibrational energy, substrate or electrode. The learned potential PET-MAD, with an electrostatic term of ours, relaxed 492 arrangements of a face on 2 cuts of the crystal, with the inside held, and then 53 whole films. With its steps, r²SCAN+rVV10 relaxed 2 structures, and this is the lowest that keeps the phase. The others ended +0.20 eV from it. No larger cell was searched, and no other phase unless the film fell into it. Its cations were cut only as they can be in the face's smallest cell. Every atom was free, with no symmetry. The other functionals' values are single points on that structure and on its crystal's. By our own marks, a film keeps its phase if at most a twentieth of its middle layers' bonds break, as few are new, and as vectors they lie within 0.35 Å of the crystal's on average. A bond that moves by over 1.2 Å counts as broken.", "known_errors": ["We have no measured energy for this sort of ending.", "The crystals' ionisation energies in HSE06, one-shot or self-consistent, against 9 from photoemission on oxides and GaN: 7% off on average (our mark is 10%), and 3 are too large in size; the changes between them are 71% off (mark 50%), and 24 of 27 go the right way. This missed our marks.", "A search with twice the effort, from another seed, found a lower form, by over 0.02 J/m², in 3 of 34 films with an ending or moved ions that keep their phase. The largest gain was 0.09 J/m², or 8% of their mean surface energy.", "The records give the forms so found, but a film with no such start may have missed as much.", "In PBEsol, Quantum ESPRESSO's energies for each area differ from VASP's by 1.1% on average, in 82 of our bare films.", "On average over the 11 of our bare Ga2O3 films that had both, one-shot HSE06 differs from self-consistent HSE06 by 0.3% in the energy for each area, +0.09 eV (+1.2%) in the ionisation energy and +0.02 eV (+0.5%) in the gap."], "thickness_at_the_crystal's_density_nm": 1.69, "r²SCAN+rVV10_phase": "Of the 52 bonds that its middle has as cut, it has broken 0, and it has made 0 new. As vectors they lie 0.02 Å from the crystal's. The coordination there is 4.9. So it keeps its phase.", "energies": {"about": "The film's energy over that of its crystal and the gases, for the area of its two faces, so it's their mean. The cell takes up 1 O2, as free molecules at 0 K.", "surface_energy_J_per_m2": {"r²SCAN+rVV10": 1.708, "r²SCAN": 1.539, "PBEsol": 1.343, "LDA": 1.443, "one-shot HSE06": 1.5, "spread_as_percent_of_the_main_value": 21}, "the_compound's_usual_phase": "β (C2/m)", "the_film's_energy_over_that_phase's_crystal_and_the_gases_meV_per_cation": {"r²SCAN+rVV10": 330.9, "r²SCAN": 298.3, "PBEsol": 260.1, "LDA": 279.7, "one-shot HSE06": 290.7}, "coverage": "2.68 × (O added as a peroxide) per nm²", "energy_of_the_change_from_the_bare_film_eV": {"for": "each (O added as a peroxide)", "r²SCAN+rVV10": 0.266, "r²SCAN": 0.418, "PBEsol": 0.259, "LDA": -0.01, "one-shot HSE06": 0.772, "methods_agree_on_the_sign": "too close to tell"}}, "r²SCAN+rVV10_stress": {"about": "The film's stress beyond its crystal's, as the mean of its two faces. It's positive where a face would shrink, and x is along the cell's first axis.", "surface_stress_N_per_m": {"xx": 3.45, "yy": 2.74, "xy": -0.07}}, "levels_eV": {"the_top's_vacuum_over_the_bottom's": {"r²SCAN+rVV10": 0.0, "r²SCAN": 0.0, "PBEsol": 0.0, "LDA": 0.0}, "about_the_edges": "Against the vacuum beside each face. The film's own edges are its last filled and first empty levels, wherever in the film they lie. The crystal's edges are those of the bulk, placed by the mean potential at the middle layers' cations, so they leave out surface states and confinement.", "the_film's_own_edges": {"r²SCAN+rVV10": {"top": {"ionisation_energy": 7.19, "electron_affinity": 4.96}, "bottom": {"ionisation_energy": 7.19, "electron_affinity": 4.96}, "gap": 2.23}, "one-shot HSE06": {"top": {"ionisation_energy": 8.05, "electron_affinity": 4.64}, "bottom": {"ionisation_energy": 8.05, "electron_affinity": 4.64}, "gap": 3.41}}, "the_crystal's_edges": {"r²SCAN+rVV10": {"top": {"ionisation_energy": 7.9, "electron_affinity": 4.96}, "bottom": {"ionisation_energy": 7.91, "electron_affinity": 4.97}, "gap": 2.94}, "one-shot HSE06": {"top": {"ionisation_energy": 8.75, "electron_affinity": 4.63}, "bottom": {"ionisation_energy": 8.75, "electron_affinity": 4.63}, "gap": 4.12}}, "change_in_the_crystal's_ionisation_energy_from_the_bare_film_as_the_faces'_mean": {"r²SCAN+rVV10": -0.56, "one-shot HSE06": -0.57, "methods_agree_on_the_sign": "yes"}, "a_triplet's_energy_over_this_state_in_r²SCAN+rVV10": "about 3.1. "}, "r²SCAN+rVV10_structure": {"about": "Coordinations are Hoppe's effective ones, with their weighted bond lengths. An anion's charge is Bader's, with its hydrogens'. A face's anions are those down to 1.2 Å under its outer layer of cations.", "space_group_within_0.05_A": "P-1", "its_cut_leaves_two_like_faces": true, "the_crystal": {"coordination": 4.9, "bond_A": 1.931, "bader_charge_e": 1.95, "anions": ["8 O on 3 cations at 1.89 Å, -1.30 e", "4 O on 4 cations at 2.01 Å, -1.31 e"]}, "layers_of_cations_from_the_top": {"coordination": [4.6, 4.9, 4.9, 4.9, 4.9, 4.6], "bond_A": [1.952, 1.931, 1.929, 1.929, 1.932, 1.952], "bader_charge_e": [1.92, 1.95, 1.95, 1.95, 1.95, 1.92]}, "spacings_between_them_A": [2.744, 2.93, 2.707, 2.931, 2.743], "their_changes_from_the_crystal's_percent": [1.1, 0.0, -0.3, 0.0, 1.0], "each_face's_anions_and_any_foreign_ones_inside": {"top": ["1 O on 2 cations at 1.85 Å, -1.25 e", "2 O on 3 cations at 1.93 Å, -1.25 e", "2 O on 4 cations at 1.99 Å, -1.31 e", "2 O of a peroxide on 2 cations at 2.03 Å, -0.66 e"], "bottom": ["1 O on 2 cations at 1.85 Å, -1.25 e", "2 O on 3 cations at 1.93 Å, -1.25 e", "2 O on 4 cations at 1.99 Å, -1.31 e", "2 O of a peroxide on 2 cations at 2.03 Å, -0.66 e"]}, "cell_A": [[6.084, 0.0, 0.0], [1.521, 6.123, 0.0], [0.0, 0.0, 30.4]], "fractional_positions": {"O": "0.9548 0.1737 0.7699; 0.0090 0.9383 0.7597; 0.5026 0.9365 0.7567; 0.3730 0.5023 0.7448; 0.8676 0.5461 0.7374; 0.7118 0.1516 0.6942; 0.2087 0.1520 0.6934; 0.0551 0.8024 0.6776; 0.5464 0.8039 0.6741; 0.3934 0.4283 0.6417; 0.8931 0.4285 0.6411; 0.7388 0.0486 0.6126; 0.2369 0.0491 0.6121; 0.0840 0.6648 0.5733; 0.5837 0.6660 0.5724; 0.4273 0.2940 0.5455; 0.9264 0.2940 0.5453; 0.2717 0.9126 0.5113; 0.7723 0.9127 0.5112; 0.1057 0.5766 0.4888; 0.6062 0.5767 0.4887; 0.9516 0.1953 0.4547; 0.4508 0.1953 0.4545; 0.2943 0.8230 0.4276; 0.7940 0.8241 0.4267; 0.6412 0.4398 0.3879; 0.1394 0.4402 0.3874; 0.9848 0.0600 0.3589; 0.4847 0.0603 0.3583; 0.3315 0.6847 0.3259; 0.8229 0.6860 0.3224; 0.6692 0.3365 0.3066; 0.1660 0.3367 0.3058; 0.0099 0.9422 0.2626; 0.5045 0.9860 0.2552; 0.3750 0.5518 0.2433; 0.8685 0.5500 0.2402; 0.9227 0.3146 0.2301", "Ga": "0.1514 0.3466 0.7395; 0.6756 0.3558 0.7391; 0.7666 0.8534 0.7236; 0.2929 0.8444 0.7225; 0.9725 0.1121 0.6505; 0.4701 0.1130 0.6502; 0.1024 0.5927 0.6323; 0.6029 0.5898 0.6307; 0.7182 0.1297 0.5543; 0.2175 0.1307 0.5541; 0.8493 0.6058 0.5349; 0.3481 0.6064 0.5349; 0.5298 0.8829 0.4652; 0.0286 0.8836 0.4651; 0.6605 0.3587 0.4459; 0.1599 0.3596 0.4457; 0.2751 0.8988 0.3693; 0.7756 0.8955 0.3677; 0.4080 0.3756 0.3498; 0.9057 0.3763 0.3495; 0.5846 0.6440 0.2776; 0.1108 0.6349 0.2763; 0.2018 0.1325 0.2608; 0.7260 0.1417 0.2606"}}, "notes_on_the_results": {"doubts": ["The bare film that its change counts from lies on another cut of the crystal, so that change includes rearranging the film from one cut to the other."]}, "run_times": ["a crystal's r²SCAN+rVV10 relaxation in VASP, with steps from PET-MAD (10 atoms): 616 s on 16 vCPUs (AMD EPYC).", "a search of the faces with the learned potential PET-MAD, 7 runs (30 to 62 atoms): 89 to 187 s each on 16 vCPUs (AMD EPYC, Intel Xeon).", "a film's r²SCAN+rVV10 relaxation in VASP, with steps from PET-MAD, 4 runs (30 atoms): 316 to 774 s each on 16 vCPUs (AMD EPYC, Intel Xeon).", "a film's r²SCAN+rVV10 relaxation in VASP, with steps from PET-MAD, 2 runs (62 atoms): 1,046 to 1,189 s each on 32 vCPUs (AMD EPYC).", "relaxations with the learned potential PET-MAD, 5 runs (30 to 62 atoms): 16 to 31 s each on 8 vCPUs (AMD EPYC, Intel Xeon).", "a film's single points in VASP, in r²SCAN+rVV10, r²SCAN, PBEsol and the LDA, with Bader's charges by critic2 (62 atoms): 1,613 s on 32 vCPUs (AMD EPYC).", "a film's r²SCAN+rVV10 single point in VASP, as a triplet (62 atoms): 4,034 s on 32 vCPUs (AMD EPYC).", "a film's one-shot HSE06 single point in VASP, after one in r²SCAN+rVV10 (62 atoms): 1,882 s on 32 vCPUs (AMD EPYC).", "a crystal's single points in VASP, in r²SCAN+rVV10, r²SCAN, PBEsol and the LDA, with Bader's charges by critic2, 2 runs (10 to 20 atoms): 281 to 655 s each on 16 vCPUs (AMD EPYC, Intel Xeon).", "a crystal's one-shot HSE06 single point in VASP, after one in r²SCAN+rVV10, 3 runs (10 to 20 atoms): 401 to 800 s each on 16 vCPUs (AMD EPYC).", "a film's single points in VASP, in r²SCAN+rVV10, r²SCAN, PBEsol and the LDA, with Bader's charges by critic2 (30 atoms): 1,220 s on 16 vCPUs (Intel Xeon).", "a film's one-shot HSE06 single point in VASP, after one in r²SCAN+rVV10 (30 atoms): 635 s on 16 vCPUs (AMD EPYC).", "a crystal's single points in VASP, in r²SCAN+rVV10, r²SCAN, PBEsol and the LDA, with Bader's charges by critic2 (10 atoms): 252 s on 8 vCPUs (AMD EPYC).", "a molecule's r²SCAN+rVV10 relaxation in VASP, with steps from PET-MAD, and its single points in the other functionals (2 atoms): 832 s on 16 vCPUs (AMD EPYC)."]}